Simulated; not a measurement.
{"formula": "PuRuAsH2", "space_group": "Cmcm", "property": "band gap", "method": {"name": "HSE06, without phonons or spin–orbit coupling", "program": "dft", "known_error": "In our tests HSE06 closed several narrow gaps, of up to 0.3 eV, and an optical one of 0.75 eV. A zero can also be false where the real crystal has a lower symmetry."}, "notes": ["The run keeps the crystal's symmetry, so it could miss a gap that needs orbitals or charges to order.", "The remaining notes are on the crystal's structure and ground state.", "A partly filled 5f shell has several states in r²SCAN, and a calculation can end in one that is up to 0.1 eV per atom above the lowest, with another gap and another ranking of the magnetic orders. In our tests, r²SCAN's volumes for metals with moments on plutonium ran from 6% too small to 10% too large.", "The ground state's moments on plutonium are the spins alone, without the orbital moments that spin–orbit coupling brings. The real moments on plutonium, and their order, may be quite different, and in many such metals they vanish.", "DFT can miss strong correlation in the 5f bands of plutonium, so the real states at the Fermi level may be quite different.", "r²SCAN can give a metal moments that are too large, or that the real one lacks, and can choose the wrong order."], "structure": {"cell": {"a": 3.977, "b": 10.528, "c": 5.939}, "sites": [["Pu", "4c", 0, 0.2923, 0.25], ["Ru", "4a", 0, 0, 0], ["As", "4c", 0, 0.5762, 0.25], ["H", "8f", 0, 0.1593, 0.5645]], "relaxed_in": "r²SCAN", "starting_structure": "a calculated one from the Alexandria database"}, "values": {"band_gap_eV": 0.0}, "ground_state": {"method": "r²SCAN", "program": "dft", "energy_above_hull_meV_per_atom": 0, "band_gap_eV": 0.0, "band_gap_with_spin_orbit_eV": 0.0, "magnetic_order": "ferromagnetic"}, "notes_on_the_results": {"notes": ["Neither spin has a gap at the Fermi level in HSE06."]}, "run_times": {"this_property": ["HSE06 single point with band energies, 2 runs (10 atoms, 144 k-points, bands at 13 k-points, spin-polarised): 13 to 33 min each on 16 vCPUs (Intel Xeon).", "PBEsol+U single point, 3 runs (10 atoms, 32 k-points, spin-polarised): 5 to 24 s each on 4 vCPUs, summing to 47 s.", "PBEsol+U search for the lowest filling of the orbitals (10 atoms, 32 k-points, spin-polarised, light settings): 1.8 min on 4 vCPUs (Intel Xeon).", "Together these used 13 vCPU-hours."]}}